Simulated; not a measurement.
{"formula": "Ba5YO6", "space_group": "C2/m", "property": "orbital make-up of the electronic states", "method": {"name": "r²SCAN, with Löwdin's projections of the states", "program": "our DFT code", "known_error": "In our tests on 61 crystals, our DFT code and VASP agreed within 0.05 eV on a centre and 1 point on a share nine times in ten, but another choice of orbitals often changes a share by 10 to 60% of itself, and typically moves a centre by 0.1 eV, or by 0.3 for an early metal's d and 0.7 for a metal's p."}, "notes": ["Our DFT code projects the states on free atoms' orbitals, made orthogonal by Löwdin's method, and our own script averages over energy, so counts and shares are approximate.", "A shell's centre is the mean energy of the middle 80% of its filled states, over all its element's atoms, and its marks are the means around their 10% and 90% points. Its count includes its share of the bonds, so a formally empty shell has one too.", "What a shell has below the lowest energy that is counted, as in the 2s bands of N, O and F, is left out, so its count can be short.", "Energies are from the Fermi level, and states are counted down to −12 eV, or −17 for Ba 5p. A shell may have gaps between its marks, so its centre is a mean and needn't be a level. Weight in a distant band can pull a mark far out, and the centre too.", "Densities of states are of both spins, and are converged to about 5%, except beside narrow peaks and in dips. Those at the Fermi level are averaged over about 0.1 eV, so beside a steep edge they take in its tail.", "The rest of the states lies in shells that aren't named, such as most elements' outer s, or in no orbital, as between the atoms. Most metals' empty p shells aren't projected on, so their neighbours' counts and shares take in part of that weight.", "The empty d shell of Ba is projected on for the shares, and not for the counts.", "The d shells of Ba and Y are wide enough to take in part of the neighbours' states, so their weight in the filled states and at the Fermi level can be too high.", "These states are calculated without spin–orbit coupling, which would split Ba 5p."], "structure": {"cell": {"a": 6.614, "b": 11.473, "c": 6.567, "beta": 109.49}, "sites": [["Ba", "2a", 0, 0, 0], ["Ba", "4g", 0, 0.3346, 0], ["Ba", "4h", 0, 0.1672, 0.5], ["Y", "2d", 0, 0.5, 0.5], ["O", "4i", 0.2862, 0, 0.728], ["O", "8j", 0.2186, 0.3558, 0.7207]], "relaxed_in": "r²SCAN", "starting_structure": "a calculated one from the Alexandria database"}, "values": {"filled_shells": {"Ba 5p": {"electrons_per_atom": 5.8, "centre_eV": -14.03, "lower_mark_eV": -14.7, "upper_mark_eV": -13.3}, "Y 4d": {"electrons_per_atom": 1.3, "centre_eV": -4.46, "lower_mark_eV": -4.9, "upper_mark_eV": -2.7}, "O 2p": {"electrons_per_atom": 5.2, "centre_eV": -4.18, "lower_mark_eV": -4.9, "upper_mark_eV": -3.5}}, "states_at_the_fermi_level_per_eV_per_atom": 0.16, "mean_states_per_eV_per_atom_in_ranges_from_the_fermi_level": {"−1.5 to 0 eV": 0.056, "−0.3 to 0 eV": 0.14, "0 to 0.3 eV": 0.21, "0 to 1.5 eV": 0.31}, "shares_at_the_fermi_level_percent": {"Ba 5d": 87, "O 2p": 5, "Y 4d": 4, "the rest": 5}, "states_at_the_fermi_level_per_eV_per_atom_of_its_element": {"Ba 5d": 0.34, "Y 4d": 0.083, "O 2p": 0.015}}, "ground_state": {"method": "r²SCAN", "program": "our DFT code", "energy_above_hull_meV_per_atom": 33, "magnetic_order": "none"}, "notes_on_the_results": {"notes": ["Within 1.5 eV of the Fermi level the density of states, per eV and atom and averaged over about 0.1 eV, is highest (0.52) at the upper end of that range. Unaveraged, it is under 0.002, as in a gap or a very light band, from about −3.19 to −0.74 eV.", "The remaining notes are on the crystal's structure and ground state.", "The ground state's Fermi level lies about 0.7 eV above a gap of about 2.5 eV, with 1 electron between them for every 12 atoms."]}, "run_times": {"this_property": ["Our DFT code, r²SCAN single point with density of states, 2 runs (12 atoms, 294 k-points, 1,584-point k-mesh for the density of states): 36 to 73 s each on 16 vCPUs.", "Of these, the runs added for the analysis of the shells (methods run: r²SCAN) used 19 vCPU-minutes.", "Of these, the runs added for the analysis of the Fermi level (methods run: r²SCAN) used 9.6 vCPU-minutes.", "A calculation may also rest on runs that weren't added for it."]}}